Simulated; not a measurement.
{"formula": "NbFe", "space_group": "R-3m", "property": "orbital make-up of the electronic states", "method": {"name": "r²SCAN, with Löwdin's projections of the states", "program": "our DFT code", "known_error": "In our tests on 61 crystals, our DFT code and VASP agreed within 0.05 eV on a centre and 1 point on a share nine times in ten, but another choice of orbitals often changes a share by 10 to 60% of itself, and typically moves a centre by 0.1 eV, or by 0.3 for an early metal's d and 0.7 for a metal's p."}, "notes": ["Our DFT code projects the states on free atoms' orbitals, made orthogonal by Löwdin's method, and our own script averages over energy, so counts and shares are approximate.", "A shell's centre is the mean energy of the middle 80% of its filled states, over all its element's atoms, and its marks are the means around their 10% and 90% points. Its count includes its share of the bonds, so a formally empty shell has one too.", "Energies are from the Fermi level, and states are counted down to −12 eV, or −17 for Nb 4d. A shell may have gaps between its marks, so its centre is a mean and needn't be a level. Weight in a distant band can pull a mark far out, and the centre too.", "Densities of states are of both spins, and are converged to about 5%, except beside narrow peaks and in dips. Those at the Fermi level are averaged over about 0.1 eV, so beside a steep edge they take in its tail.", "The rest of the states lies in shells that aren't named, such as most elements' outer s, or in no orbital, as between the atoms. Most metals' empty p shells aren't projected on, so their neighbours' counts and shares take in part of that weight.", "The remaining notes are on the crystal's structure and ground state.", "r²SCAN puts the magnetic metals Cr, Fe and Co too low in energy beside many of their compounds, so one that has been made can seem unstable, most of all where that element is among its competing phases.", "r²SCAN can give a metal moments that are too large, or that the real one lacks, and can choose the wrong order."], "structure": {"cell": {"a": 4.941, "c": 54.424}, "sites": [["Nb", "3a", 0, 0, 0], ["Nb", "6c", 0, 0, 0.0851], ["Nb", "6c", 0, 0, 0.1744], ["Nb", "6c", 0, 0, 0.2256], ["Nb", "6c", 0, 0, 0.2724], ["Nb", "6c", 0, 0, 0.3252], ["Nb", "6c", 0, 0, 0.4175], ["Fe", "3b", 0, 0, 0.5], ["Fe", "18h", 0.1644, 0.8356, 0.6272], ["Fe", "18h", 0.166, 0.834, 0.1298]], "relaxed_in": "r²SCAN", "starting_structure": "a calculated one from the Materials Project"}, "values": {"filled_shells": {"Nb 4d": {"electrons_per_atom": 4.3, "centre_eV": -2.13, "lower_mark_eV": -4.3, "upper_mark_eV": -0.5}, "Fe 3d": {"electrons_per_atom": 6.7, "centre_eV": -2.59, "lower_mark_eV": -4.3, "upper_mark_eV": -0.9}}, "states_at_the_fermi_level_per_eV_per_atom": 0.76, "mean_states_per_eV_per_atom_in_ranges_from_the_fermi_level": {"−1.5 to 0 eV": 1.18, "−0.3 to 0 eV": 0.78, "0 to 0.3 eV": 0.76, "0 to 1.5 eV": 0.97}, "shares_at_the_fermi_level_percent": {"Nb 4d": 52, "Fe 3d": 35, "the rest": 13}, "states_at_the_fermi_level_per_eV_per_atom_of_its_element": {"Nb 4d": 0.8, "Fe 3d": 0.53}}, "ground_state": {"method": "r²SCAN", "program": "our DFT code", "energy_above_hull_meV_per_atom": 5, "magnetic_order": "antiferromagnetic"}, "notes_on_the_results": {"notes": ["Within 1.5 eV of the Fermi level the density of states, per eV and atom and averaged over about 0.1 eV, is highest (1.74) at −1.25 eV. Within 1.5 eV of the Fermi level it is lowest (0.71) at +0.10 eV."]}, "run_times": {"this_property": ["Our DFT code, r²SCAN single point with density of states (52 atoms, 8×8×8 k-mesh, 15×15×15 k-mesh for the density of states, spin-polarised): 32 min on 32 vCPUs (Intel Xeon)."]}}